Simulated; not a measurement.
{"formula": "BeSiAsP", "space_group": "I2_12_12_1", "property": "piezoelectric response", "method": {"name": "r²SCAN, from the Berry phases and stresses of strained cells, the Born charges and the vibrations at Γ, at 0 K", "program": "dft", "known_error": "In our tests of r²SCAN on three crystals like wurtzite, d₃₃ was 2 to 20% from the measured one, and a soft crystal's coefficients, or those whose electrons' and atoms' parts largely cancel, can be much further off."}, "notes": ["The coefficients are the independent ones of one domain, in Voigt's notation, with x along a and y in the plane of a and b. e is for a held strain, and d for a free crystal.", "The remaining notes are on the crystal's structure and ground state.", "The gap in r²SCAN is typically 20 to 30% too narrow, by our tests."], "caution": "Some of these results are doubtful; see the notes after them.", "values": {"largest_longitudinal_e_C_per_m2": 0.2, "largest_longitudinal_d_pC_per_N": 1.2, "largest_shear_d_pC_per_N": 2.2, "size_of_hydrostatic_d_pC_per_N": 0.0, "largest_longitudinal_g_mV_m_per_N": 13.1, "largest_thickness_coupling_k2_percent": 0.2, "largest_shear_thickness_coupling_k2_percent": 0.4, "largest_clamped_film_e31f_C_per_m2": 0.18, "largest_harvesting_figure_GPa": 0.4, "e_C_per_m2": {"e14": -0.18, "e25": -0.18, "e36": -0.16}, "d_pC_per_N": {"d14": -2.1, "d25": -2.2, "d36": -1.9}, "elastic_constants_GPa": {"C11": 162, "C12": 55.7, "C13": 57.5, "C22": 159, "C23": 56.7, "C33": 163, "C44": 84.6, "C55": 84.8, "C66": 84.0}}, "structure": {"cell": {"a": 5.221, "b": 5.233, "c": 10.416}, "sites": [["Be", "4c", 0, 0.25, 0.119], ["Si", "4c", 0, 0.25, 0.6213], ["As", "4a", 0.7692, 0, 0.25], ["P", "4b", 0.25, 0.0107, 0]], "relaxed_in": "r²SCAN", "starting_structure": "a calculated one from the Open Quantum Materials Database"}, "ground_state": {"method": "r²SCAN", "program": "dft", "energy_above_hull_meV_per_atom": 8, "magnetic_order": "none"}, "notes_on_the_results": {"notes": ["The longitudinal e is largest in size along (x, y, z) = (0.58, 0.58, 0.58), at −0.20 C/m². Of that, −0.64 comes from the electrons with the atoms held, and +0.44 from the atoms' shifts.", "A plate's most nearly longitudinal thickness vibration has a coupling k² of up to 0.2%, with the plate's normal along (x, y, z) = (0.58, 0.58, 0.57). Along it, the static permittivity with the cell held is 10.2, and the stiffness against stretching is 204 GPa. A shear thickness vibration's k² is up to 0.4%, with the normal along (x, y, z) = (0.71, 0.71, 0.00). Its motion is along (x, y, z) = (0.00, 0.00, 1.00), with an e of 0.18 C/m² in size and a stiffness at zero field of 84.7 GPa. The static permittivity along that normal is 10.1.", "In a film that its substrate holds in the plane, the transverse coefficient e₃₁,f, which is the charge on its faces for a stretch in the plane, is up to 0.18 C/m² in size, with the film's normal along b. With that normal, e₃₁,f is −0.18 C/m² for a stretch along (x, y, z) = (0.71, 0.00, 0.71), against +0.18 for one across that. Of the −0.18, −0.56 comes from the electrons with the atoms held, and +0.38 from the atoms' shifts, to which the vibration at 546 cm⁻¹ (80% Be and 12% P, by kinetic energy) gives +0.22. The harvesting figure e₃₁,f²/ε is up to 0.4 GPa, with the normal along b, where the film's relative permittivity is 10.1.", "In size, the largest longitudinal d is 1.2 pC/N, along (x, y, z) = (0.58, 0.58, 0.58). The largest voltage coefficient g of a plate with electrodes on its faces, which is d over the free crystal's permittivity, both along its normal, is 13.1 mV m/N, along (x, y, z) = (0.58, 0.58, 0.57). The largest shear coefficient of any cut is 2.2 pC/N in size, with the field along a, and the shear in the plane normal to the field. The crystal isn't polar, so an equal pressure on all sides gives no polarisation.", "The electrons' and the atoms' parts largely cancel, so e and the figures that follow from it are rough."]}, "run_times": {"this_property": ["r²SCAN DFPT Γ-point phonons, permittivity and Born charges with their ground state (8 atoms, 144 k-points, 9×9×9 k-mesh for the density and further k-points of its own for the field's response): 36 s on 16 vCPUs (AMD EPYC).", "r²SCAN single point with Berry-phase polarisation, 7 runs (8 atoms, 7×7×7 k-mesh): 27 to 36 s each on 4 vCPUs (AMD EPYC), summing to 4.0 min.", "Together these used 25 vCPU-minutes."]}}